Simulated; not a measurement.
{"formula": "PrFeSi2", "space_group": "Cmcm", "property": "electric field gradients and quadrupole couplings", "method": {"name": "r²SCAN", "program": "our DFT code", "known_error": "In our tests on 74 crystals, none a known magnet or with a U, 83 quadrupole couplings lay typically 10% from the measured ones, but small ones can be far off, and in four salts with nearly degenerate d orbitals Fe's Mössbauer splittings were mostly 1.6 to 3 times too large."}, "notes": ["The gradients are for atoms at rest. Vzz is the tensor's principal value of largest size. A site's number counts its element's sites in the structure's order.", "The gradients are those of the magnetic state, whose order, uneven filling of the orbitals or slight distortion can give a site a gradient or an asymmetry that the structure's symmetry forbids. Where it makes a site's atoms differ, the largest is given.", "In our tests on five metals of lanthanides with 4f in the core, each relaxed in both codes, our DFT code's and VASP's gradients at atoms other than the lanthanide and Pt differed by up to a quarter, and small ones and their asymmetries by more.", "The remaining notes are on the crystal's structure and ground state.", "Pr is calculated as trivalent, with its 4f electrons held in the core, so their moment and levels are left out. Its PAW file is pslibrary's, regenerated with an added f projector that was set by agreement with VASP.", "r²SCAN can give a metal moments that are too large, or that the real one lacks, and can choose the wrong order."], "caution": "Some of these results are doubtful; see the notes after them.", "structure": {"cell": {"a": 4.156, "b": 17.133, "c": 4.057}, "sites": [["Pr", "4c", 0, 0.1042, 0.25], ["Fe", "4c", 0, 0.7496, 0.25], ["Si", "4c", 0, 0.3172, 0.25], ["Si", "4c", 0, 0.4632, 0.25]], "relaxed_in": "r²SCAN", "starting_structure": "a measured one from the Crystallography Open Database"}, "values": {"sites": {"Pr": {"Vzz_1e21_V_per_m2": null}, "Fe": {"Vzz_1e21_V_per_m2": -1.24, "asymmetry": 0.26, "Vzz_axis": "at 29° to its shortest bond (to Si)"}, "Si1": {"Vzz_1e21_V_per_m2": 4.37, "asymmetry": 0.27}, "Si2": {"Vzz_1e21_V_per_m2": -2.7, "asymmetry": 0.39}}}, "ground_state": {"method": "r²SCAN", "program": "our DFT code", "energy_above_hull_meV_per_atom": 0, "magnetic_order_without_4f_moments": "antiferromagnetic"}, "notes_on_the_results": {"notes": ["In 10²¹ V/m², Vzz comes out as −3.0 (asymmetry 0.86) at Pr. That isn't given as a value, since the 4f electrons are frozen as a round shell, which leaves out their own gradient.", "By Löwdin's projections, Fe's d orbitals hold 6.85 electrons, and dxy + dx²−y² − (dxz + dyz)/2 − dz² is −0.03, with z along the axis of Vzz. These counts move charge from anions to cations, so they compare only between sites with like neighbours, and to about 0.03 electron. A positive imbalance makes Vzz more positive, but uneven p orbitals, which aren't counted, often outweigh it.", "At Si1 and Si2, a coarser mesh of k-points may change the gradient by up to a quarter, or by 0.04 × 10²¹ V/m² where it is small.", "Where the asymmetry is near 1, Vzz's sign and axis say little.", "The remaining notes are on the crystal's structure and ground state.", "In its magnetic order, a distortion strains the crystal by up to 0.8%, which is averaged out in the structure that is given."]}, "run_times": {"this_property": ["Our DFT code, r²SCAN single point with electric field gradients, 2 runs (16 atoms, spin-polarised): 92 s (350 k-points) and 3.6 min (726 k-points) on 16 vCPUs (AMD EPYC).", "Our DFT code, r²SCAN single point (16 atoms, 350 k-points, spin-polarised): 2.1 min on 16 vCPUs (AMD EPYC).", "Together these used 1.9 vCPU-hours."]}}